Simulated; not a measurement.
{"formula": "C11H11N3O2", "space_group": "Cc", "property": "electric field gradients and quadrupole couplings", "method": {"name": "r²SCAN+rVV10", "program": "dft", "known_error": "In our tests on 74 crystals, 83 quadrupole couplings of various elements lay typically 10% from the measured ones, and within 25% four times in five, though small ones can be far off."}, "notes": ["The gradients are for atoms at rest. Vzz is the tensor's principal value of largest size. A coupling is the size of eQVzz/h, for the isotope's tabulated quadrupole moment Q (Stone, IAEA, INDC(NDS)-0833, 2021). A site's number counts its element's sites in the structure's order.", "Our tests had no ²H, and no ¹⁴N in a molecule. Where water or a CH₃, NH₃ or NH₄ group turns, a measured coupling is an average, and can be far smaller.", "The remaining notes are on the crystal's structure and ground state.", "In a crystal of molecules, the gap in r²SCAN+rVV10 was typically 35 to 45% narrower than by G₀W₀ in our tests."], "caution": "Some of these results are doubtful; see the notes after them.", "structure": {"cell": {"a": 22.472, "b": 5.511, "c": 8.043, "beta": 90.75}, "sites": [["C", "4a", 0, 0.0341, 0], ["C", "4a", 0.0055, 0.4142, 0.8487], ["C", "4a", 0.0567, 0.0735, 0.0635], ["C", "4a", 0.0613, 0.4534, 0.9158], ["C", "4a", 0.0883, 0.2852, 0.0239], ["C", "4a", 0.1467, 0.3446, 0.097], ["C", "4a", 0.1778, 0.1578, 0.2061], ["C", "4a", 0.236, 0.2519, 0.2791], ["C", "4a", 0.3102, 0.4471, 0.0894], ["C", "4a", 0.3473, 0.1255, 0.993], ["C", "4a", 0.4737, 0.2954, 0.3919], ["H", "4a", 0.0761, 0.062, 0.6458], ["H", "4a", 0.0852, 0.3815, 0.3877], ["H", "4a", 0.1487, 0.1092, 0.309], ["H", "4a", 0.1845, -0.0115, 0.1374], ["H", "4a", 0.2306, 0.4369, 0.3234], ["H", "4a", 0.2506, 0.1392, 0.3831], ["H", "4a", 0.2995, 0.3663, 0.6181], ["H", "4a", 0.3741, 0.0024, 0.9209], ["H", "4a", 0.3958, 0.4567, 0.3844], ["H", "4a", 0.4755, 0.3724, 0.0333], ["H", "4a", 0.4851, 0.0442, 0.764], ["O", "4a", 0.1701, 0.4569, 0.5739], ["O", "4a", 0.4194, 0.3237, 0.3264], ["N", "4a", 0.2837, 0.2563, 0.1588], ["N", "4a", 0.3071, 0.0478, 0.0988], ["N", "4a", 0.3506, 0.3703, 0.9825]], "relaxed_in": "r²SCAN+rVV10", "starting_structure": "a measured one from the Crystallography Open Database"}, "values": {"sites": {"C1": {"Vzz_1e21_V_per_m2": 2.06, "asymmetry": 0.26}, "C2": {"Vzz_1e21_V_per_m2": 2.12, "asymmetry": 0.36}, "C3": {"Vzz_1e21_V_per_m2": 3.4, "asymmetry": 0.08}, "C4": {"Vzz_1e21_V_per_m2": 3.58, "asymmetry": 0.07}, "C5": {"Vzz_1e21_V_per_m2": 1.61, "asymmetry": 0.48}, "C6": {"Vzz_1e21_V_per_m2": 4.87, "asymmetry": 0.18}, "C7": {"Vzz_1e21_V_per_m2": 0.74, "asymmetry": 0.31}, "C8": {"Vzz_1e21_V_per_m2": 3.78, "asymmetry": 0.33}, "C9": {"Vzz_1e21_V_per_m2": -2.49, "asymmetry": 0.34}, "C10": {"Vzz_1e21_V_per_m2": -2.31, "asymmetry": 0.56}, "C11": {"Vzz_1e21_V_per_m2": -3.66, "asymmetry": 0.45}, "H1": {"Vzz_1e21_V_per_m2": 2.82, "asymmetry": 0.06, "isotope": "2H", "quadrupole_coupling_size_MHz": 0.195, "highest_NQR_line_MHz": 0.149}, "H2": {"Vzz_1e21_V_per_m2": 2.93, "asymmetry": 0.02, "isotope": "2H", "quadrupole_coupling_size_MHz": 0.203, "highest_NQR_line_MHz": 0.153}, "H3": {"Vzz_1e21_V_per_m2": 2.71, "asymmetry": 0.05, "isotope": "2H", "quadrupole_coupling_size_MHz": 0.187, "highest_NQR_line_MHz": 0.143}, "H4": {"Vzz_1e21_V_per_m2": 2.64, "asymmetry": 0.04, "isotope": "2H", "quadrupole_coupling_size_MHz": 0.183, "highest_NQR_line_MHz": 0.139}, "H5": {"Vzz_1e21_V_per_m2": 2.75, "asymmetry": 0.08, "isotope": "2H", "quadrupole_coupling_size_MHz": 0.19, "highest_NQR_line_MHz": 0.147}, "H6": {"Vzz_1e21_V_per_m2": 2.67, "asymmetry": 0.07, "isotope": "2H", "quadrupole_coupling_size_MHz": 0.184, "highest_NQR_line_MHz": 0.142}, "H7": {"Vzz_1e21_V_per_m2": 2.67, "asymmetry": 0.09, "isotope": "2H", "quadrupole_coupling_size_MHz": 0.184, "highest_NQR_line_MHz": 0.143}, "H8": {"Vzz_1e21_V_per_m2": 2.75, "asymmetry": 0.09, "isotope": "2H", "quadrupole_coupling_size_MHz": 0.19, "highest_NQR_line_MHz": 0.147}, "H9": {"Vzz_1e21_V_per_m2": 2.01, "asymmetry": 0.17, "isotope": "2H", "quadrupole_coupling_size_MHz": 0.139, "highest_NQR_line_MHz": 0.11}, "H10": {"Vzz_1e21_V_per_m2": 2.87, "asymmetry": 0.09, "isotope": "2H", "quadrupole_coupling_size_MHz": 0.199, "highest_NQR_line_MHz": 0.153}, "H11": {"Vzz_1e21_V_per_m2": 2.86, "asymmetry": 0.07, "isotope": "2H", "quadrupole_coupling_size_MHz": 0.197, "highest_NQR_line_MHz": 0.151}, "O1": {"Vzz_1e21_V_per_m2": -17.4, "asymmetry": 0.18, "isotope": "17O", "quadrupole_coupling_size_MHz": 10.8, "highest_NQR_line_MHz": 3.21}, "O2": {"Vzz_1e21_V_per_m2": 13.9, "asymmetry": 0.4, "isotope": "17O", "quadrupole_coupling_size_MHz": 8.58, "highest_NQR_line_MHz": 2.5}, "N1": {"Vzz_1e21_V_per_m2": -5.7, "asymmetry": 0.72, "Vzz_axis": "at 90° to its shortest bond (to C)", "isotope": "14N", "quadrupole_coupling_size_MHz": 2.82, "highest_NQR_line_MHz": 2.62}, "N2": {"Vzz_1e21_V_per_m2": -8.65, "asymmetry": 0.83, "Vzz_axis": "at 33° to its shortest bond (to C)", "isotope": "14N", "quadrupole_coupling_size_MHz": 4.27, "highest_NQR_line_MHz": 4.09}, "N3": {"Vzz_1e21_V_per_m2": -6.32, "asymmetry": 0.28, "Vzz_axis": "at 52° to its shortest bond (to C)", "isotope": "14N", "quadrupole_coupling_size_MHz": 3.12, "highest_NQR_line_MHz": 2.56}}}, "ground_state": {"method": "r²SCAN+rVV10", "program": "dft", "energy_above_hull_meV_per_atom": 219, "magnetic_order": "none"}, "notes_on_the_results": {"notes": ["By Löwdin's projections, N1's p orbital along the axis of Vzz holds 1.44 electrons, and the two across it 1.14 each on average; N2's p orbital along the axis of Vzz holds 1.54 electrons, and the two across it 1.13 each on average; N3's p orbital along the axis of Vzz holds 1.52 electrons, and the two across it 1.21 each on average. These counts move charge from anions to cations, so they compare only between sites with like neighbours, and to about 0.03 electron. In our tests such counts followed large changes of a gradient, but not always those of about 10%.", "Where the asymmetry is near 1, Vzz's sign and axis say little.", "The remaining notes are on the crystal's structure and ground state.", "Its volume ends 6% smaller than in the measured structure from which it began. The calculation leaves out thermal and zero-point expansion."]}, "run_times": {"this_property": ["r²SCAN+rVV10 single point with electric field gradients (54 atoms, 100 k-points): 27 s on 16 vCPUs (AMD EPYC).", "r²SCAN+rVV10 single point (54 atoms, 100 k-points): 41 s on 16 vCPUs (AMD EPYC).", "Together these used 18 vCPU-minutes."]}}